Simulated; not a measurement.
{"formula": "AgSbS2", "space_group": "C2/c", "property": "point defect", "of": {"defect": "S vacancy", "site": ["S", "8f", 0.1439, 0.1522, 0.699]}, "method": {"name": "DD-RSH-CAM supercell at one k-point, with the atoms held where r²SCAN left them after a search in PBEsol, and corrected for its size", "program": "VASP 6.6.1, with our DFT code for the band gap and the permittivities, and pydefect 0.10.1 for the correction", "known_error": "Seven anion vacancies' levels were 0.2 eV from measured ones on average."}, "notes": ["The remaining notes are on the crystal's structure and ground state.", "r²SCAN puts Cu's and Ag's filled d levels too high, so such a compound's gap is typically 0.6 to 1.1 eV too narrow, and can close."], "caution": "Some of these results are doubtful; see the notes after them.", "values": {"host_band_gap_eV": 2.32, "stable_charges": [2, 0], "further_charges_may_be_stable": true, "transition_levels": [{"charges": "+2/0", "above_valence_band_eV": 0.86, "below_conduction_band_eV": 1.46}]}, "structure": {"cell": {"a": 12.796, "b": 4.627, "c": 13.274, "beta": 98.65}, "sites": [["Ag", "4a", 0, 0, 0], ["Ag", "4e", 0, 0.4918, 0.25], ["Sb", "8f", 0.2451, 0.0244, 0.8722], ["S", "8f", 0.1087, 0.3075, 0.4142], ["S", "8f", 0.1439, 0.1522, 0.699]], "relaxed_in": "r²SCAN", "starting_structure": "a measured one from the Crystallography Open Database"}, "ground_state": {"method": "r²SCAN", "program": "our DFT code", "energy_above_hull_meV_per_atom": 0, "magnetic_order": "none"}, "notes_on_the_results": {"notes": ["Charges from +2 to 0 were calculated, in a supercell of 80 atoms whose images lie 12.8 Å apart. There, at one mean-value k-point, away from Γ, VASP relaxed eight defect structures with PBEsol, and then, with r²SCAN, the best at each charge that the defect held. A relaxation stops, often at its first step in the second functional, once it is predicted to gain under 4 meV more in the first or 8 meV in the second, and that gain is counted. One that runs out of steps may have up to 50 meV left. The size correction (after Kumagai and Oba) uses a static permittivity of 11 to 21 by axis. Of two sites it is on the one that is lowest at a charge of +2, by 0.31 eV in PBEsol. Its other charges were started only there, and on another site its levels may differ.", "VASP then ran DD-RSH-CAM on three of the defect's structures and on the perfect cell, with the atoms held. Those are the states that were stable in r²SCAN or might become so, and the hybrid hasn't tested any other charge. The valence-band top is the perfect cell's highest level, moved by r²SCAN's step from its k-point to the true top, and the gap of 2.3 eV is DD-RSH-CAM's by our DFT code. These values leave out spin–orbit coupling, which narrows the ground state's gap by 0.03 eV. DD-RSH-CAM's share of exact exchange falls from 100% at short range to 12% at long range, which is the inverse of the crystal's electronic permittivity, and is half way between at 0.4 Å.", "As the Fermi level rises through the gap, the defect's charge seems to go from +2 to 0. (+2/0) lies 0.86 eV above the valence-band top and 1.46 eV below the conduction-band bottom. It takes more than one electron at once (negative U), and there the charge +1 lies 0.32 eV higher. No negative state was found to be stable in the gap.", "Counting from the valence-band top, the study from r²SCAN's energies, in HSE06's gap of 2.1 eV, has (+2/0) at 0.72 eV. That puts (+2/0) 1.40 eV below HSE06's conduction-band bottom.", "At a charge of +2, its 2 nearest Sb (at first 2.51 to 2.53 Å away) move about 0.7 Å outwards, and its nearest Ag (at first 2.63 Å away) moves about 0.45 Å outwards. At a charge of 0, its 2 nearest Sb (at first 2.51 to 2.53 Å away) move by up to 0.8 Å inwards, and its nearest Ag (at first 2.63 Å away) moves about 0.45 Å outwards.", "No run was made at a negative charge, since the search stops where PBEsol shows no level of the defect's own for more electrons, so such a state isn't ruled out.", "The study in r²SCAN has these doubts, which the hybrid hasn't tested. With the Fermi level at the conduction-band bottom, Sb on S's site and a distant vacancy of Sb together cost 2.0 eV less, so there this vacancy may turn into such a pair. A separate search, for the crystal's doping limits, found this defect lower, with a formation energy at the valence-band top of 2.68 eV at a charge of −1 and 4.23 eV at −2, though perhaps on another site. So a stable charge or a level may be missing or wrong here.", "The remaining notes are on the crystal's structure and ground state.", "Learned potentials relaxed some other structures of this formula and put them higher, and DFT didn't calculate them, so one may still be lower."]}, "run_times": {"this_property": ["Our DFT code, r²SCAN DFPT permittivity and Born charges with their ground state (16 atoms, 40 k-points, further k-points of its own for the field's response): 42 s on 16 vCPUs (AMD EPYC).", "Our DFT code, RPA@r²SCAN dielectric matrix at one q-point with its ground state (16 atoms, 3 k-points, 1,621 empty bands, 150 eV screening cutoff): 61 s on 16 vCPUs (AMD EPYC).", "Our DFT code, DD-RSH-CAM single point (16 atoms, 30 k-points): 2.2 min on 16 vCPUs (AMD EPYC).", "Our DFT code, DD-RSH-CAM's screened stand-in single point with band energies (16 atoms, 30 k-points, bands at 4 k-points): 3.2 min on 16 vCPUs (AMD EPYC).", "Our DFT code, r²SCAN single point (16 atoms, 30 k-points): 12 s on 4 vCPUs (AMD EPYC).", "Our DFT code, HSE06 single point with band energies (16 atoms, 30 k-points, bands at 4 k-points): 2.3 min on 16 vCPUs (AMD EPYC).", "Our DFT code, r²SCAN single point with band energies (16 atoms, 60 k-points, bands at 4 k-points): 20 s on 4 vCPUs (AMD EPYC).", "Our DFT code, r²SCAN DFPT Γ-point phonons, permittivity and Born charges with their ground state (16 atoms, 40 k-points, further k-points of its own for the field's response): 3.3 min on 16 vCPUs (AMD EPYC).", "pydefect, finite-size charge corrections, 9 runs: 2 to 3 s each on 4 vCPUs (AMD EPYC), summing to 25 s.", "Its runs, timed or not, include those on the perfect crystal, and the semilocal search for the defect's structures."]}}